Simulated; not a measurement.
{"formula": "Nb2Mo4Zn3C3", "space_group": "C2/c", "property": "plasma frequency and Fermi velocity", "method": {"name": "r²SCAN", "program": "The DFT code and BoltzTraP2 26.3.1", "known_error": "In our tests on 28 metals, its plasma frequencies missed the measured ones by 13% in the median and were mostly too high, most of all in the magnets Fe and FeSn, at 1.7 and 2.6 times the measured."}, "notes": ["BoltzTraP2 interpolated the bands from 494 irreducible k-points. The sums over the Fermi surface are at 300 K, without spin–orbit coupling. The plasma frequency is Drude's, unscreened. All electrons are taken to have one mean free path λ, which isn't calculated. Correlations that make electrons heavier are left out."], "values": {"plasma_frequency_eV": 2.81, "rms_fermi_velocity_1e5_m_per_s": 2.98, "resistivity_times_mean_free_path_1e-16_ohm_m2": 20.0, "lowest_plasma_frequency_eV": 2.15, "highest_plasma_frequency_eV": 3.09, "resistivity_times_mean_free_path_along_best_axis_1e-16_ohm_m2": 16.7, "resistivity_times_mean_free_path_along_worst_axis_1e-16_ohm_m2": 32.6}, "structure": {"cell": {"a": 9.137, "b": 5.28, "c": 13.813, "beta": 102.97}, "sites": [["Nb", "8f", 0.0504, 0.0845, 0.8989], ["Mo", "8f", 0.1107, 0.4174, 0.0818], ["Mo", "8f", 0.2221, 0.4156, 0.4184], ["Zn", "4e", 0, 0.4352, 0.25], ["Zn", "8f", 0.239, 0.1549, 0.2491], ["C", "4c", 0.25, 0.25, 0], ["C", "8f", 0.0799, 0.2405, 0.5]], "relaxed_in": "r²SCAN", "starting_structure": "a calculated one from the Open Quantum Materials Database"}, "ground_state": {"method": "r²SCAN", "program": "dft", "energy_above_hull_meV_per_atom": 95, "magnetic_order": "none"}, "notes_on_the_results": {"notes": ["The plasma frequency is 3.09 eV at 5° from a, 3.08 along b and 2.15 at 5° from the normal to the ab plane, with a root mean square of 2.81. On their own k-mesh, these sums have 0.46 states per eV and atom at the Fermi level.", "The resistivity times λ is 16.7 × 10⁻¹⁶ Ω m² at 6° from a, 16.8 along b and 32.6 at 6° from the normal to the ab plane, with a harmonic mean of 20.0."]}, "run_times": {"this_property": ["r²SCAN single point with band energies, 5 runs (24 atoms, 160 k-points): from 16 s (bands at 70 k-points) to 46 s (bands at 494 k-points) on 16 vCPUs (AMD EPYC), summing to 2.8 min.", "BoltzTraP2, band interpolation and Boltzmann transport, 3 runs (24 atoms, 10 bands): from 4 s (70 irreducible k-points) to 8 s (494 irreducible k-points) on 4 vCPUs (AMD EPYC), summing to 16 s.", "Together these used 46 vCPU-minutes."]}}